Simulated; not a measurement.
{"formula": "K2ZrGe2O7", "space_group": "C2/c", "property": "infrared spectrum", "method": {"name": "r²SCAN, from the harmonic vibrations at Γ and the Born charges", "program": "dft", "known_error": "In our tests of r²SCAN on 200 measured infrared and Raman lines of 41 crystals, half of the frequencies were within 1.6% and nine in ten within 7%, soft ones worst, but no intensity was compared with a measurement."}, "notes": ["By symmetry, the optical modes are 16Ag + 17Bg, seen in Raman spectra alone; and 18Au + 18Bu, seen in infrared spectra alone.", "Only a few kinds of bond are examined in naming a mode's motion, so it may also stretch others.", "The lines are at their harmonic, transverse frequencies. Stability away from Γ wasn't calculated. Intensities are areas, averaged over directions and for a mole of the formula as it's written. A relative one has the largest as 100, and is null where symmetry forbids the line. Brackets give the direction of the field that is absorbed. Only the main shares of the kinetic energy are given.", "The remaining notes are on the crystal's structure and ground state.", "The gap in r²SCAN is typically 20 to 30% too narrow, by our tests."], "caution": "Some of these results are doubtful; see the notes after them.", "values": {"infrared_active_lines": 36, "strongest_line_cm-1": 713, "its_intensity_km_per_mol": 1584, "total_intensity_km_per_mol": 9450, "highest_polar_longitudinal_frequency_cm-1": 901, "lines": [{"frequency_cm-1": 52, "symmetry": "Au (∥ b)", "relative_intensity": 0, "raman_active": false, "kinetic_energy": "O 32%, Ge 31%, Zr 28%", "motion": "turns Ge₂O₇ groups"}, {"frequency_cm-1": 60, "symmetry": "Bu (⊥ b)", "relative_intensity": 1, "raman_active": false, "kinetic_energy": "O 31%, Ge 29%, Zr 27%"}, {"frequency_cm-1": 80, "symmetry": "Bg", "relative_intensity": null, "raman_active": true, "kinetic_energy": "K 52%, O 30%, Ge 17%"}, {"frequency_cm-1": 81, "symmetry": "Ag", "relative_intensity": null, "raman_active": true, "kinetic_energy": "K 45%, O 33%, Ge 22%"}, {"frequency_cm-1": 85, "symmetry": "Bg", "relative_intensity": null, "raman_active": true, "kinetic_energy": "O 52%, Ge 35%"}, {"frequency_cm-1": 89, "symmetry": "Bu (⊥ b)", "relative_intensity": 8, "raman_active": false, "kinetic_energy": "K 75%"}, {"frequency_cm-1": 99, "symmetry": "Au (∥ b)", "relative_intensity": 0, "raman_active": false, "kinetic_energy": "K 94%"}, {"frequency_cm-1": 104, "symmetry": "Ag", "relative_intensity": null, "raman_active": true, "kinetic_energy": "K 74%, O 15%"}, {"frequency_cm-1": 105, "symmetry": "Bg", "relative_intensity": null, "raman_active": true, "kinetic_energy": "K 46%, O 45%"}, {"frequency_cm-1": 119, "symmetry": "Bu (⊥ b)", "relative_intensity": 6, "raman_active": false, "kinetic_energy": "K 69%, O 21%"}, {"frequency_cm-1": 123, "symmetry": "Ag", "relative_intensity": null, "raman_active": true, "kinetic_energy": "K 82%"}, {"frequency_cm-1": 124, "symmetry": "Bg", "relative_intensity": null, "raman_active": true, "kinetic_energy": "K 70%, O 19%"}, {"frequency_cm-1": 125, "symmetry": "Au (∥ b)", "relative_intensity": 0, "raman_active": false, "kinetic_energy": "K 44%, O 24%, Zr 20%"}, {"frequency_cm-1": 131, "symmetry": "Au (∥ b)", "relative_intensity": 0, "raman_active": false, "kinetic_energy": "K 46%, Zr 25%, O 20%"}, {"frequency_cm-1": 134, "symmetry": "Ag", "relative_intensity": null, "raman_active": true, "kinetic_energy": "K 66%, O 23%"}, {"frequency_cm-1": 136, "symmetry": "Bg", "relative_intensity": null, "raman_active": true, "kinetic_energy": "O 52%, Ge 31%, K 17%"}, {"frequency_cm-1": 138, "symmetry": "Bu (⊥ b)", "relative_intensity": 3, "raman_active": false, "kinetic_energy": "O 90%"}, {"frequency_cm-1": 155, "symmetry": "Au (∥ b)", "relative_intensity": 4, "raman_active": false, "kinetic_energy": "K 68%, O 22%"}, {"frequency_cm-1": 162, "symmetry": "Bg", "relative_intensity": null, "raman_active": true, "kinetic_energy": "K 86%"}, {"frequency_cm-1": 163, "symmetry": "Ag", "relative_intensity": null, "raman_active": true, "kinetic_energy": "O 89%", "motion": "bends Ge₂O₇ groups"}, {"frequency_cm-1": 164, "symmetry": "Bu (⊥ b)", "relative_intensity": 0, "raman_active": false, "kinetic_energy": "K 67%, O 28%"}, {"frequency_cm-1": 186, "symmetry": "Au (∥ b)", "relative_intensity": 0, "raman_active": false, "kinetic_energy": "O 77%, K 15%", "motion": "bends Ge₂O₇ groups"}, {"frequency_cm-1": 198, "symmetry": "Ag", "relative_intensity": null, "raman_active": true, "kinetic_energy": "O 38%, Ge 36%, K 26%"}, {"frequency_cm-1": 199, "symmetry": "Bu (⊥ b)", "relative_intensity": 2, "raman_active": false, "kinetic_energy": "O 61%, K 28%"}, {"frequency_cm-1": 202, "symmetry": "Bg", "relative_intensity": null, "raman_active": true, "kinetic_energy": "O 63%, Ge 30%"}, {"frequency_cm-1": 215, "symmetry": "Bu (⊥ b)", "relative_intensity": 1, "raman_active": false, "kinetic_energy": "Zr 46%, O 33%, Ge 18%"}, {"frequency_cm-1": 224, "symmetry": "Au (∥ b)", "relative_intensity": 3, "raman_active": false, "kinetic_energy": "O 61%, Zr 36%"}, {"frequency_cm-1": 241, "symmetry": "Au (∥ b)", "relative_intensity": 29, "raman_active": false, "kinetic_energy": "Zr 50%, O 26%, Ge 21%"}, {"frequency_cm-1": 243, "symmetry": "Bu (⊥ b)", "relative_intensity": 34, "raman_active": false, "kinetic_energy": "Zr 57%, O 37%"}, {"frequency_cm-1": 249, "symmetry": "Bg", "relative_intensity": null, "raman_active": true, "kinetic_energy": "O 53%, Ge 41%"}, {"frequency_cm-1": 250, "symmetry": "Au (∥ b)", "relative_intensity": 13, "raman_active": false, "kinetic_energy": "O 83%", "motion": "bends Ge₂O₇ groups"}, {"frequency_cm-1": 254, "symmetry": "Ag", "relative_intensity": null, "raman_active": true, "kinetic_energy": "Ge 53%, O 45%", "motion": "bends Ge₂O₇ groups"}, {"frequency_cm-1": 260, "symmetry": "Bu (⊥ b)", "relative_intensity": 24, "raman_active": false, "kinetic_energy": "O 79%", "motion": "bends Ge₂O₇ groups"}, {"frequency_cm-1": 274, "symmetry": "Bu (⊥ b)", "relative_intensity": 38, "raman_active": false, "kinetic_energy": "O 38%, Ge 31%, Zr 29%", "motion": "bends Ge₂O₇ groups"}, {"frequency_cm-1": 277, "symmetry": "Au (∥ b)", "relative_intensity": 0, "raman_active": false, "kinetic_energy": "O 65%, Ge 27%", "motion": "bends Ge₂O₇ groups"}, {"frequency_cm-1": 293, "symmetry": "Ag", "relative_intensity": null, "raman_active": true, "kinetic_energy": "O 77%, Ge 23%", "motion": "bends Ge₂O₇ groups"}, {"frequency_cm-1": 293, "symmetry": "Bu (⊥ b)", "relative_intensity": 6, "raman_active": false, "kinetic_energy": "O 46%, Zr 34%, Ge 19%"}, {"frequency_cm-1": 302, "symmetry": "Bu (⊥ b)", "relative_intensity": 10, "raman_active": false, "kinetic_energy": "O 88%", "motion": "bends Ge₂O₇ groups"}, {"frequency_cm-1": 306, "symmetry": "Au (∥ b)", "relative_intensity": 14, "raman_active": false, "kinetic_energy": "O 44%, Ge 28%, Zr 28%", "motion": "bends Ge₂O₇ groups"}, {"frequency_cm-1": 309, "symmetry": "Bg", "relative_intensity": null, "raman_active": true, "kinetic_energy": "O 76%, Ge 24%", "motion": "bends Ge₂O₇ groups"}, {"frequency_cm-1": 311, "symmetry": "Au (∥ b)", "relative_intensity": 0, "raman_active": false, "kinetic_energy": "O 44%, Ge 29%, Zr 26%", "motion": "bends Ge₂O₇ groups"}, {"frequency_cm-1": 324, "symmetry": "Ag", "relative_intensity": null, "raman_active": true, "kinetic_energy": "O 66%, Ge 33%", "motion": "bends Ge₂O₇ groups"}, {"frequency_cm-1": 342, "symmetry": "Bg", "relative_intensity": null, "raman_active": true, "kinetic_energy": "O 93%", "motion": "bends Ge₂O₇ groups"}, {"frequency_cm-1": 350, "symmetry": "Ag", "relative_intensity": null, "raman_active": true, "kinetic_energy": "O 90%", "motion": "bends Ge₂O₇ groups"}, {"frequency_cm-1": 357, "symmetry": "Bg", "relative_intensity": null, "raman_active": true, "kinetic_energy": "O 80%, Ge 20%", "motion": "bends Ge₂O₇ groups"}, {"frequency_cm-1": 383, "symmetry": "Ag", "relative_intensity": null, "raman_active": true, "kinetic_energy": "O 89%", "motion": "bends Ge₂O₇ groups"}, {"frequency_cm-1": 385, "symmetry": "Au (∥ b)", "relative_intensity": 14, "raman_active": false, "kinetic_energy": "O 63%, Ge 22%, Zr 15%", "motion": "bends Ge₂O₇ groups"}, {"frequency_cm-1": 398, "symmetry": "Bu (⊥ b)", "relative_intensity": 28, "raman_active": false, "kinetic_energy": "O 68%, Ge 18%", "motion": "bends Ge₂O₇ groups"}, {"frequency_cm-1": 401, "symmetry": "Bg", "relative_intensity": null, "raman_active": true, "kinetic_energy": "O 79%, Ge 21%", "motion": "bends Ge₂O₇ groups"}, {"frequency_cm-1": 418, "symmetry": "Bu (⊥ b)", "relative_intensity": 11, "raman_active": false, "kinetic_energy": "O 62%, Ge 25%", "motion": "bends Ge₂O₇ groups"}, {"frequency_cm-1": 444, "symmetry": "Bg", "relative_intensity": null, "raman_active": true, "kinetic_energy": "O 92%", "motion": "bends Ge₂O₇ groups"}, {"frequency_cm-1": 457, "symmetry": "Ag", "relative_intensity": null, "raman_active": true, "kinetic_energy": "O 82%, Ge 18%", "motion": "bends Ge₂O₇ groups"}, {"frequency_cm-1": 489, "symmetry": "Au (∥ b)", "relative_intensity": 6, "raman_active": false, "kinetic_energy": "O 73%, Ge 15%", "motion": "bends Ge₂O₇ groups"}, {"frequency_cm-1": 532, "symmetry": "Ag", "relative_intensity": null, "raman_active": true, "kinetic_energy": "O 75%, Ge 25%", "motion": "stretches Ge–O symmetrically"}, {"frequency_cm-1": 533, "symmetry": "Au (∥ b)", "relative_intensity": 12, "raman_active": false, "kinetic_energy": "O 75%, Ge 23%", "motion": "stretches Ge–O symmetrically"}, {"frequency_cm-1": 713, "symmetry": "Bu (⊥ b)", "relative_intensity": 100, "raman_active": false, "kinetic_energy": "O 83%, Ge 17%", "motion": "stretches Ge–O antisymmetrically"}, {"frequency_cm-1": 714, "symmetry": "Au (∥ b)", "relative_intensity": 19, "raman_active": false, "kinetic_energy": "O 82%, Ge 17%", "motion": "stretches Ge–O antisymmetrically"}, {"frequency_cm-1": 741, "symmetry": "Bu (⊥ b)", "relative_intensity": 78, "raman_active": false, "kinetic_energy": "O 92%", "motion": "stretches Ge–O"}, {"frequency_cm-1": 741, "symmetry": "Ag", "relative_intensity": null, "raman_active": true, "kinetic_energy": "O 85%", "motion": "stretches Ge–O antisymmetrically"}, {"frequency_cm-1": 742, "symmetry": "Bg", "relative_intensity": null, "raman_active": true, "kinetic_energy": "O 85%", "motion": "stretches Ge–O antisymmetrically"}, {"frequency_cm-1": 757, "symmetry": "Bu (⊥ b)", "relative_intensity": 36, "raman_active": false, "kinetic_energy": "O 85%", "motion": "stretches Ge–O antisymmetrically"}, {"frequency_cm-1": 760, "symmetry": "Au (∥ b)", "relative_intensity": 82, "raman_active": false, "kinetic_energy": "O 86%", "motion": "stretches Ge–O antisymmetrically"}, {"frequency_cm-1": 776, "symmetry": "Bg", "relative_intensity": null, "raman_active": true, "kinetic_energy": "O 86%", "motion": "stretches Ge–O antisymmetrically"}, {"frequency_cm-1": 778, "symmetry": "Ag", "relative_intensity": null, "raman_active": true, "kinetic_energy": "O 86%", "motion": "stretches Ge–O antisymmetrically"}, {"frequency_cm-1": 844, "symmetry": "Bg", "relative_intensity": null, "raman_active": true, "kinetic_energy": "O 89%", "motion": "stretches Ge–O antisymmetrically"}, {"frequency_cm-1": 858, "symmetry": "Au (∥ b)", "relative_intensity": 12, "raman_active": false, "kinetic_energy": "O 93%", "motion": "stretches Ge–O symmetrically"}, {"frequency_cm-1": 866, "symmetry": "Bu (⊥ b)", "relative_intensity": 0, "raman_active": false, "kinetic_energy": "O 97%", "motion": "stretches Ge–O"}, {"frequency_cm-1": 883, "symmetry": "Ag", "relative_intensity": null, "raman_active": true, "kinetic_energy": "O 97%", "motion": "stretches Ge–O symmetrically"}, {"frequency_cm-1": 884, "symmetry": "Bg", "relative_intensity": null, "raman_active": true, "kinetic_energy": "O 99%", "motion": "stretches Ge–O"}]}, "structure": {"cell": {"a": 9.992, "b": 5.56, "c": 12.964, "beta": 105.21}, "sites": [["K", "8f", 0.1502, 0.2088, 0.6795], ["Zr", "4c", 0.25, 0.25, 0], ["Ge", "8f", 0.0363, 0.2811, 0.3781], ["O", "4e", 0, 0.1391, 0.25], ["O", "8f", 0.1221, 0.4488, 0.8716], ["O", "8f", 0.1268, 0.3404, 0.1022], ["O", "8f", 0.1319, 0.0599, 0.4587]], "relaxed_in": "r²SCAN", "starting_structure": "a measured one from the Crystallography Open Database"}, "ground_state": {"method": "r²SCAN", "program": "dft", "energy_above_hull_meV_per_atom": 0, "magnetic_order": "none"}, "notes_on_the_results": {"notes": ["The second strongest line, at 760 cm⁻¹, is 82% as strong as the strongest, so a small error could make them change places.", "The Born charges, as means over directions and each element's atoms, are 1.20 for K, 5.50 for Zr, 3.52 for Ge and −2.13 for O. A line's dipole needn't follow from the mean Born charges, since their principal values run from −3.92 to −1.31 for O."]}, "run_times": {"this_property": ["r²SCAN DFPT Γ-point phonons, permittivity and Born charges with their ground state (24 atoms, 32 k-points, further k-points of its own for the field's response): 41 s on 16 vCPUs (AMD EPYC)."]}}